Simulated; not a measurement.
{"formula": "Cu2CdGeSe2S2", "space_group": "C2", "property": "lattice thermal conductivity", "of": {"temperature_K": 600}, "method": {"name": "the phonons' Boltzmann equation with three-phonon, four-phonon and isotope scattering, and wave-like tunnelling between branches, on forces from r²SCAN", "program": "The DFT code, phono3py 4.13 and FourPhonon 1.3, with our own scripts for the force constants", "known_error": "In our tests near 300 K, some in PBEsol, crystals that were too anharmonic for this method or had imaginary modes came out at 0.3 to 4 times the measured value."}, "notes": ["Se and S are ordered here on sites with like surroundings, over which a real sample may mix them at random. The conductivity is the ordered model's. Scattering by disorder is left out, so the disordered alloy's may be several times lower, above all where it mixes unlike masses.", "Wavevectors q are in the reciprocal axes of the conventional cell.", "The remaining notes are on the crystal's structure and ground state.", "r²SCAN puts Cu's and Ag's filled d levels too high, so such a compound's gap is typically 0.6 to 1.1 eV too narrow, and can close."], "caution": "Some of these results are doubtful; see the notes after them.", "values": {"conductivity_W_per_m_K": null}, "structure": {"cell": {"a": 12.092, "b": 5.626, "c": 5.64, "beta": 117.02}, "sites": [["Cu", "4c", 0.2505, 0, 0.2798], ["Cd", "2a", 0, 0.4955, 0], ["Ge", "2b", 0, 0.015, 0.5], ["Se", "4c", 0.1381, 0.7775, 0.8663], ["S", "4c", 0.1313, 0.2344, 0.4021]], "relaxed_in": "r²SCAN", "starting_structure": "a calculated one from the Open Quantum Materials Database"}, "ground_state": {"method": "r²SCAN", "program": "dft", "energy_above_hull_meV_per_atom": 12, "magnetic_order": "none"}, "notes_on_the_results": {"notes": ["The conductivity isn't settled, since in displacements as large as thermal motion's at 600 K the cubic forces are 31.4% of the harmonic ones, and we trust force constants of the lattice at rest only up to 30%. The fitted force constants give no imaginary phonon.", "Its phonons' widths are on average 8.1% of their frequencies, where we trust this perturbation theory only up to 8%. Without four-phonon scattering, whose calculated rates are unsure once they are so high, the mean width would be 5.1%. The solution itself came to 1.68 W/(m K), as a mean over directions. That and the figures below may be far off, and count as no values. In our tests, crystals that were too anharmonic mostly came out at 0.4 to 0.9 times their measured conductivities, but CuI at 4 times. The force constants were fitted to the forces in 178 randomly displaced supercells, with Born charges found by perturbation theory with r²SCAN.", "By direction, the solution came to 1.66 W/(m K) along a, 1.67 along b and 1.78 along c, and its principal values are 1.60, 1.67 and 1.78. The lowest lies 6° from the normal to b and c.", "The heat capacity is 1.90 MJ/(m³ K). In displacements as large as classical thermal motion's, the cubic forces are 31% of the harmonic ones. The strongest bonds set that figure, which says little of a loosely held atom. Over all the modes, most of which carry little heat, the phonons' widths are on average 8.1% of their frequencies, and would be 5.1% without four-phonon scattering. Four-phonon collisions make 25% of the scattering of those that carry the heat.", "Half of the heat is carried by phonons below 27 cm⁻¹, and nine tenths below 57, in a spectrum that reaches 367 and whose widest gap runs from 296 to 335. Half is carried by free paths of over 60 nm, in modes that hold 0.27% of the heat capacity. Half is carried by phonons that are faster than 2.3 km/s, and half by those that live longer than 24 ps. These medians follow whichever modes still carry the heat, so more scattering can raise them.", "By frequency, 29% of the heat is carried below 20 cm⁻¹, and from there, in steps of 10 cm⁻¹, the shares are 31, 20, 8, 3, 2 and 2%, with 5% above 80. By branch, counted from the lowest at each wavevector, the first 6 carry 37, 33, 21, 1, 2 and 2%, and the other 18 together 5%.", "These are the 8 modes with the largest shares of the heat on this mesh of 1,210 wavevectors, each with its number of equivalent wavevectors, its frequency, speed and lifetime, and their joint share: branch 3 at q = (0, 1/11, 0), ×2, 23 cm⁻¹, 4.2 km/s, 45 ps, 3.6%; branch 1 at q = (0, 0, 1/11), ×2, 12 cm⁻¹, 2.5 km/s, 110 ps, 3.4%; branch 3 at q = (1/5, 0, 0), ×2, 25 cm⁻¹, 3.9 km/s, 39 ps, 3.0%; branch 3 at q = (0, 0, 1/11), ×2, 27 cm⁻¹, 4.4 km/s, 32 ps, 2.9%; branch 2 at q = (1/5, 1/11, −1/11), ×4, 19 cm⁻¹, 2.6 km/s, 51 ps, 2.8%; branch 3 at q = (1/5, 0, −1/11), ×2, 29 cm⁻¹, 4.4 km/s, 29 ps, 2.7%; branch 2 at q = (1/5, 0, 0), ×2, 16 cm⁻¹, 2.5 km/s, 85 ps, 2.6%; branch 2 at q = (0, 1/11, 0), ×2, 15 cm⁻¹, 2.5 km/s, 86 ps, 2.5%. The modes nearest Γ also stand for the longer waves that the mesh misses, so their shares, and those of the lowest frequencies, depend on the mesh. The four-phonon rates are sampled at random, so the lifetime and share of a mode that is scattered mostly that way can be far off.", "It would be 33% higher without four-phonon scattering, the same with one isotope of each element, and the same by relaxation times, which treat every collision as resisting the flow. Tunnelling between modes gives 9% of it, or 0.16 W/(m K), which is left out of the shares of the heat above. Our own correction for the longest sound waves, which phono3py's mesh samples poorly, gives 18% of the conductivity. In grains of 100 nm, whose walls scatter every phonon, it is 1.05 W/(m K), or 62% as much. Of the heat in those grains, tunnelling aside, half is carried below 34 cm⁻¹ and nine tenths below 75, and the lowest three branches carry 84%. With the bulk crystal's tunnelling, the conductivity within such a grain is 1.01 W/(m K) along a, 1.08 along b and 1.11 along c. Tunnelling isn't calculated again for the mean values without four-phonon scattering, with one isotope of each element and in grains, but is held at 0.16 W/(m K).", "By the fitted force constants, the lowest optical mode at Γ is 54 cm⁻¹, with 39% of its kinetic energy on Cd, 33% on Cu and 20% on Se; and the lowest mode of the waves that double the cell, at q = (1, 0, 1/2), is 46 cm⁻¹, with 60% of its kinetic energy on Cd, 20% on Se and 12% on Cu.", "At 600 K its phonons are strongly damped. Heat then also shifts their frequencies, which is left out, and can change the value by a third or more.", "A separate calculation of its harmonic spectrum, by frozen waves, found no imaginary mode at its own wavevectors."]}, "run_times": {"this_property": ["Drawing of randomly displaced supercells: 2 s on 4 vCPUs (AMD EPYC).", "r²SCAN single point, 182 runs: from 14 s (24 atoms, 32 k-points) to 75 s (40 atoms, 72 k-points) on 16 vCPUs (AMD EPYC), summing to 95 min.", "r²SCAN DFPT permittivity and Born charges with their ground state (8 atoms, 240 k-points, further k-points of its own for the field's response): 2.0 min on 16 vCPUs (AMD EPYC).", "phono3py and FourPhonon, phonon Boltzmann transport with three-phonon scattering and randomly sampled four-phonon processes, after a fit of force constants to given forces (8 atoms, 1,210 three-phonon q-points): 5.5 min on 16 vCPUs (AMD EPYC).", "Together these used 27 vCPU-hours."]}}